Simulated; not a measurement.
{"formula": "Al2GeO5", "space_group": "Pnnm", "property": "effective masses", "method": {"name": "r²SCAN without spin–orbit coupling or phonons, as the bare bands' conductivity masses, averaged over each edge's carriers at 300 K", "program": "The DFT code and BoltzTraP2 26.3.1"}, "notes": ["A carrier's mass is the harmonic mean over directions.", "The distance to the next band is the least at one k-point, among the states within 0.1 eV of the edge.", "The remaining notes are on the crystal's structure and ground state.", "The gap in r²SCAN is typically 20 to 30% too narrow, by our tests."], "caution": "Some of these results are doubtful; see the notes after them.", "structure": {"cell": {"a": 7.933, "b": 8.048, "c": 5.664}, "sites": [["Al", "4e", 0, 0, 0.2431], ["Al", "4g", 0.1287, 0.3622, 0], ["Ge", "4g", 0.2461, 0.7531, 0], ["O", "4g", 0.0717, 0.1387, 0], ["O", "4g", 0.0973, 0.5969, 0], ["O", "4g", 0.4328, 0.6359, 0], ["O", "8h", 0.2281, 0.8775, 0.2512]], "relaxed_in": "r²SCAN", "starting_structure": "a calculated one from the Alexandria database"}, "values": {"electron_mass_mₑ": 0.43, "electron_masses_by_direction_mₑ": {"along a": 0.42, "along c": 0.43, "along b": 0.44}, "electron_density_of_states_mass_mₑ": 0.42, "effective_density_of_conduction_states_at_300_K_per_cm3": 6.9e+18, "conduction_bottom_at": "Γ", "distance_to_the_next_conduction_band_eV": 2.02, "hole_mass_mₑ": 3.2, "hole_masses_by_direction_mₑ": {"along b": 2.0, "along a": 3.0, "along c": 11}, "hole_density_of_states_mass_mₑ": 3.8, "effective_density_of_valence_states_at_300_K_per_cm3": 1.9e+20, "valence_top_at": "Γ", "distance_to_the_next_valence_band_eV": 0.1}, "ground_state": {"method": "r²SCAN", "program": "dft", "energy_above_hull_meV_per_atom": 22, "magnetic_order": "none"}, "notes_on_the_results": {"notes": ["The remaining notes are on the crystal's structure and ground state.", "The crystal lies 22 meV per atom above another structure of this formula, one built by analogy with a form of Al₂SiO₅, in space group P-1."], "on_the_method": {"known_error": "We have no test on bands as narrow as its holes', whose masses depend strongly on the functional, and whose real carriers often hop as small polarons, while in our tests the electrons' masses of 12 semiconductors were 8% off HSE06's."}}, "run_times": {"this_property": ["r²SCAN single point with band energies, 6 runs (32 atoms, 24 k-points): from 7 s (bands at 36 k-points) to 76 s (bands at 320 k-points) on 16 vCPUs, summing to 3.3 min.", "BoltzTraP2, band interpolation and Boltzmann transport (32 atoms, 5 bands, 482 irreducible k-points): 9 s on 4 vCPUs (AMD EPYC).", "Together these used 53 vCPU-minutes."]}}